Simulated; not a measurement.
{"formula": "RbNF6", "space_group": "R-3", "property": "phonon spectrum", "method": {"name": "harmonic phonons by finite displacements in r²SCAN", "program": "The DFT code for the forces and phonopy 4.13 for the interpolation, with our own scripts for the force constants and sums", "known_error": "In our tests of r²SCAN on insulators without moments, the highest optical frequency at Γ, without any longitudinal shift, was typically 1.3% from the measured one (91 crystals) and the entropy at 298 K 1.2% (62), with nine in ten within about 6 and 4%, but one soft polar mode was 30% too low."}, "notes": ["The force constants are from frozen waves at 6 distinct wavevectors, on a superlattice that is at least 12 Å across.", "The LO–TO splitting is from Born charges and ε∞ found by perturbation theory with r²SCAN.", "The optical frequencies at Γ are without the shift of the longitudinal modes.", "The sums over the modes are given whether or not the crystal survives to each temperature, and leave out anharmonicity and thermal expansion.", "An instability between the calculated wavevectors could be missed, as could a weak one to a uniform strain.", "The Debye temperature is that of a Debye spectrum with the same mean frequency, and can lie far from the usual one, which rests on the sound waves.", "A negative frequency is an imaginary one.", "Wavevectors q are in the reciprocal axes of the conventional cell.", "The remaining notes are on the crystal's structure and ground state.", "The gap of a halide in r²SCAN is typically 25 to 35% too narrow, by our tests."], "caution": "Some of these results are doubtful; see the notes after them.", "values": {"has_imaginary_modes": null, "highest_frequency_cm-1": 791, "optical_frequencies_at_gamma_cm-1": [74, 74, 80, 81, 89, 89, 290, 290, 297, 325, 337, 337, 349, 349, 484, 484, 490, 592, 688, 688, 690], "highest_longitudinal_frequency_at_gamma_cm-1": 791, "frequencies_at_zone_boundary_cm-1": {"q = (0, 1/2, 1)": [10, 42, 44, 63, 75, 82, 84, 93, 101, 261, 327, 335, 339, 347, 363, 370, 385, 481, 484, 490, 592, 677, 724, 744], "q = (1/2, 0, 1/2)": [32, 51, 56, 59, 77, 85, 91, 100, 106, 270, 298, 326, 336, 339, 345, 354, 430, 482, 484, 490, 592, 678, 695, 791], "q = (0, 0, 3/2)": [56, 69, 69, 77, 77, 82, 91, 93, 93, 326, 326, 330, 345, 345, 347, 365, 365, 481, 481, 490, 591, 707, 707, 723]}, "dispersion_cm-1": {"(ζ, 0, 0)": {"ζ = 0": [0, 0, 0, 74, 80, 81, 89, 89, 101, 290, 297, 325, 335, 337, 349, 349, 428, 484, 484, 490, 592, 688, 690, 779], "ζ = 3/8*": [7, 29, 53, 68, 73, 84, 92, 92, 94, 284, 312, 327, 334, 338, 348, 355, 417, 483, 484, 490, 592, 687, 699, 764], "ζ = 3/4*": [21, 46, 53, 66, 71, 78, 90, 93, 103, 297, 327, 333, 339, 346, 352, 365, 390, 481, 483, 490, 592, 694, 718, 739], "ζ = 9/8*": [25, 47, 52, 64, 72, 78, 92, 94, 102, 308, 328, 331, 340, 346, 360, 370, 377, 481, 482, 490, 592, 699, 722, 733], "ζ = 3/2": [10, 42, 44, 63, 75, 82, 84, 93, 101, 261, 327, 335, 339, 347, 363, 370, 385, 481, 484, 490, 592, 677, 724, 744]}, "(ζ, ζ, 0)": {"ζ = 0": [0, 0, 0, 74, 80, 81, 89, 89, 101, 290, 297, 325, 335, 337, 349, 349, 428, 484, 484, 490, 592, 688, 690, 779], "ζ = 1/6*": [-5, 22, 47, 68, 76, 85, 88, 91, 97, 283, 308, 326, 335, 337, 350, 351, 421, 483, 484, 490, 592, 685, 697, 769], "ζ = 1/4*": [-5, 29, 54, 72, 73, 83, 89, 92, 96, 276, 319, 328, 334, 338, 352, 354, 414, 483, 484, 490, 592, 682, 705, 760], "ζ = 1/3*": [7, 35, 48, 73, 75, 85, 87, 87, 99, 268, 325, 334, 335, 339, 356, 359, 403, 482, 484, 490, 592, 680, 714, 752], "ζ = 1/2": [10, 42, 44, 63, 75, 82, 84, 93, 101, 261, 327, 335, 339, 347, 363, 370, 385, 481, 484, 490, 592, 677, 724, 744]}, "(0, 0, ζ)": {"ζ = 0": [0, 0, 0, 74, 74, 81, 89, 89, 141, 290, 290, 324, 337, 337, 349, 349, 434, 484, 484, 490, 592, 688, 688, 791], "ζ = 3/8*": [19, 19, 65, 71, 71, 77, 95, 95, 118, 309, 309, 325, 337, 337, 350, 350, 426, 484, 484, 490, 592, 697, 697, 780], "ζ = 3/4": [34, 34, 55, 72, 77, 77, 93, 93, 99, 323, 323, 327, 340, 340, 358, 358, 401, 483, 483, 490, 592, 710, 710, 752], "ζ = 9/8*": [38, 58, 58, 61, 74, 74, 94, 94, 101, 324, 324, 329, 343, 343, 365, 365, 365, 482, 482, 490, 592, 710, 710, 729], "ζ = 3/2": [56, 69, 69, 77, 77, 82, 91, 93, 93, 326, 326, 330, 345, 345, 347, 365, 365, 481, 481, 490, 591, 707, 707, 723]}}, "density_of_states": {"bin_width_cm-1": 40, "percent_of_modes": [5, 17, 16, 0, 0, 0, 1, 4, 21, 4, 3, 0, 12, 0, 4, 0, 0, 7, 3, 2]}, "mean_frequency_cm-1": 315, "mean_frequency_by_element_cm-1": {"Rb": 68, "N": 572, "F": 314}, "debye_temperature_of_the_mean_frequency_K": 605, "widest_gap_cm-1": 120, "branch_groups": [{"branches": 9, "range_cm-1": [0, 141], "kinetic_energy_percent": {"F": 64, "Rb": 33}}, {"branches": 8, "range_cm-1": [261, 434], "kinetic_energy_percent": {"F": 92}}, {"branches": 3, "range_cm-1": [481, 490], "kinetic_energy_percent": {"F": 100}}, {"branches": 1, "range_cm-1": [591, 592], "kinetic_energy_percent": {"F": 100}}, {"branches": 3, "range_cm-1": [677, 791], "kinetic_energy_percent": {"N": 69, "F": 31}}], "zero_point_energy_meV_per_atom": 58.6, "vibrational_free_energy_meV_per_atom": {"50 K": 58, "100 K": 54, "200 K": 37, "298 K": 14, "600 K": -97, "1000 K": -300}, "vibrational_entropy_J_per_K_mol_atoms": {"50 K": 5.0, "100 K": 10.7, "200 K": 19.8, "298 K": 27.0, "600 K": 42.3, "1000 K": 54.5}, "isochoric_heat_capacity_J_per_K_mol_atoms": {"50 K": 6.7, "100 K": 10.2, "200 K": 16.3, "298 K": 19.7, "600 K": 23.3, "1000 K": 24.3}, "isochoric_specific_heat_at_298_K_J_per_g_K": 0.739, "mean_on_site_force_constant_N_per_m": {"Rb": 32, "N": 315, "F": 151}, "rms_displacement_along_one_axis_at_298_K_Å": null, "rms_displacement_along_one_axis_at_0_K_Å": null, "rms_displacement_by_axis_at_298_K_Å": null}, "structure": {"cell": {"a": 7.214, "c": 7.187}, "sites": [["Rb", "3a", 0, 0, 0], ["N", "3b", 0, 0, 0.5], ["F", "18f", 0.0481, 0.1958, 0.6258]], "relaxed_in": "r²SCAN", "starting_structure": "a calculated one, made by putting other elements into a structure from the Materials Project or the Crystallography Open Database and relaxing it with the learned potential PET-OMat"}, "ground_state": {"method": "r²SCAN", "program": "dft", "energy_above_hull_meV_per_atom": 256, "magnetic_order": "none"}, "notes_on_the_results": {"notes": ["No mode is imaginary at the wavevectors that were calculated. Between them the interpolation dips to 6i cm⁻¹ in a few modes, which is probably its own error. Calculated directly at q = (1/5, 1/5, 0), where it gave 6i, the lowest mode is 10 cm⁻¹.", "The mode of 10 cm⁻¹ at q = (0, 1/2, 1) is within the calculation's noise of zero, and so might be imaginary.", "The zone's boundary is listed only where a wave doubles the cell. The softest mode there has 56% of its kinetic energy on F and 39% on Rb, and moves the atoms mostly along c.", "The displacements are unsettled and may be far off, and the sums at 50 to 200 K are less sure than the rest, since they rest on the longest waves, which the interpolation makes too soft.", "The dispersion's lines are in the reciprocal axes of the conventional cell, and run from Γ up to the wave that doubles the primitive cell. A point with * is interpolated, which is least sure for the lowest branches, and can make a real mode imaginary. At ζ = 0 the longitudinal modes have their shift for that direction. Here the interpolation may well make the lowest modes too soft."]}, "run_times": {"this_property": ["r²SCAN single point, 12 runs (8 atoms): from 9 s to 33 s (both of those: 192 k-points) on 4 vCPUs (Intel Xeon), summing to 5.3 min.", "r²SCAN single point, 60 runs: from 6 s (16 atoms, 96 k-points) to 36 s (32 atoms, 48 k-points) on 16 vCPUs, summing to 16 min.", "r²SCAN DFPT permittivity and Born charges with their ground state (8 atoms, 160 k-points, further k-points of its own for the field's response): 9 s on 16 vCPUs (Intel Xeon).", "phonopy, phonon spectrum and thermal properties from given force constants (8 atoms): 2 s on 4 vCPUs (AMD EPYC).", "phonopy, phonon density of states from given force constants (8 atoms): 2 s on 4 vCPUs (Intel Xeon).", "phonopy, phonon dispersion from given force constants (8 atoms): 1 s on 4 vCPUs (Intel Xeon).", "Together these used 4.7 vCPU-hours."]}}